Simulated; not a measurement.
{"series": "Adatoms on Mo(110) with Ir in a quarter of its top layer", "what_changes": "the adatom", "about": "These values are gathered from the members' own records, and the series may have further members that aren't given here. A pair of members is compared in the methods that have both. The methods disagree on it if two put it in opposite orders, each by more than any stated margin, and it's otherwise too close to tell if one is within that margin. Signs are counted likewise. A percentage is null where the mean size is within the margin. Agreement between methods doesn't show that they're right.", "quantities": [{"quantity": "barrier for hopping, in the easiest direction, in eV", "methods_and_checks": ["Plane-wave PAW in the DFT code. Sites and paths were searched on a learned potential that was corrected to each member's first method, and were converged in every semilocal one, while any hybrid's values are single points. A barrier for hopping is the highest saddle on the lowest route that was found from the adatom's lowest site to a copy of it, less that site's energy. On flat faces, mostly of metals, r²SCAN+rVV10's barriers have a median error of 26% against 87 measurements, which misses our mark of 20%. No strained, capped, alloyed or partly covered metal was among them."], "members": [{"member": "Co", "r²SCAN+rVV10": 0.7, "PBEsol": 0.679, "RPBE": 0.585}, {"member": "Cu", "r²SCAN+rVV10": 0.462, "PBEsol": 0.445, "RPBE": 0.343}, {"member": "Mo", "r²SCAN+rVV10": 1.102, "PBEsol": 1.118, "RPBE": 1.017}, {"member": "Ru", "r²SCAN+rVV10": 0.882, "PBEsol": 0.88, "RPBE": 0.812}, {"member": "W", "r²SCAN+rVV10": 1.384, "PBEsol": 1.373, "RPBE": 1.266}], "agreement": {"margin": 0.02, "all methods": {"on_each_member's_sign": {"agree": 5, "disagree": 0}, "on_each_pair's_order": {"agree": 10, "disagree": 0}}, "PBEsol against r²SCAN+rVV10": {"on_each_member's_sign": {"agree": 5, "disagree": 0}, "on_each_pair's_order": {"agree": 10, "disagree": 0}, "mean_difference": -0.007, "mean_absolute_difference_as_percent_of_the_mean_size": 1.5, "mean_absolute_difference_in_changes_between_members_as_percent_of_their_mean_size": 4.0}, "RPBE against r²SCAN+rVV10": {"on_each_member's_sign": {"agree": 5, "disagree": 0}, "on_each_pair's_order": {"agree": 10, "disagree": 0}, "mean_difference": -0.101, "mean_absolute_difference_as_percent_of_the_mean_size": 11.2, "mean_absolute_difference_in_changes_between_members_as_percent_of_their_mean_size": 5.8}}}, {"quantity": "adsorption energy, in eV", "methods_and_checks": ["Plane-wave PAW in the DFT code. Sites and paths were searched on a learned potential that was corrected to each member's first method, and were converged in every semilocal one, while any hybrid's values are single points. An adsorption energy is from the clean slab and the free atom, and is negative where the atom binds. Against 26 measured adsorption energies of metal atoms, nearly all on metals, r²SCAN+rVV10's median error is 26% (0.53 eV; always guessing the measured median gives 15%), and it binds too strongly in 21. That misses our mark of 10%."], "members": [{"member": "Co", "r²SCAN+rVV10": -4.347, "PBEsol": -5.235, "RPBE": -3.936}, {"member": "Cu", "r²SCAN+rVV10": -3.816, "PBEsol": -3.79, "RPBE": -2.956}, {"member": "Mo", "r²SCAN+rVV10": -5.091, "PBEsol": -6.192, "RPBE": -4.901}, {"member": "Ru", "r²SCAN+rVV10": -6.176, "PBEsol": -7.149, "RPBE": -5.699}, {"member": "W", "r²SCAN+rVV10": -6.861, "PBEsol": -7.721, "RPBE": -6.395}], "agreement": {"margin": 0.02, "all methods": {"on_each_member's_sign": {"agree": 5, "disagree": 0}, "on_each_pair's_order": {"agree": 10, "disagree": 0}}, "PBEsol against r²SCAN+rVV10": {"on_each_member's_sign": {"agree": 5, "disagree": 0}, "on_each_pair's_order": {"agree": 10, "disagree": 0}, "mean_difference": -0.759, "mean_absolute_difference_as_percent_of_the_mean_size": 14.6, "mean_absolute_difference_in_changes_between_members_as_percent_of_their_mean_size": 29.9}, "RPBE against r²SCAN+rVV10": {"on_each_member's_sign": {"agree": 5, "disagree": 0}, "on_each_pair's_order": {"agree": 10, "disagree": 0}, "mean_difference": 0.481, "mean_absolute_difference_as_percent_of_the_mean_size": 9.1, "mean_absolute_difference_in_changes_between_members_as_percent_of_their_mean_size": 17.8}}}, {"quantity": "barrier for exchange with a surface atom, in eV", "methods_and_checks": ["Plane-wave PAW in the DFT code. Sites and paths were searched on a learned potential that was corrected to each member's first method, and were converged in every semilocal one, while any hybrid's values are single points. In an exchange the adatom takes a surface atom's place, and that atom becomes the adatom. On flat faces, mostly of metals, r²SCAN+rVV10's barriers have a median error of 26% against 87 measurements, which misses our mark of 20%. No strained, capped, alloyed or partly covered metal was among them."], "members": [{"member": "Mo", "r²SCAN+rVV10": 1.795, "PBEsol": 1.661, "RPBE": 1.522}, {"member": "W", "r²SCAN+rVV10": 1.784, "PBEsol": 1.659, "RPBE": 1.536}], "agreement": {"margin": 0.02, "all methods": {"on_each_member's_sign": {"agree": 2, "disagree": 0}, "on_each_pair's_order": {"agree": 0, "disagree": 0, "too_close_to_tell": 1}}, "PBEsol against r²SCAN+rVV10": {"on_each_member's_sign": {"agree": 2, "disagree": 0}, "on_each_pair's_order": {"agree": 0, "disagree": 0, "too_close_to_tell": 1}, "mean_difference": -0.129, "mean_absolute_difference_as_percent_of_the_mean_size": 7.2, "mean_absolute_difference_in_changes_between_members_as_percent_of_their_mean_size": null}, "RPBE against r²SCAN+rVV10": {"on_each_member's_sign": {"agree": 2, "disagree": 0}, "on_each_pair's_order": {"agree": 0, "disagree": 0, "too_close_to_tell": 1}, "mean_difference": -0.26, "mean_absolute_difference_as_percent_of_the_mean_size": 14.6, "mean_absolute_difference_in_changes_between_members_as_percent_of_their_mean_size": null}}}]}